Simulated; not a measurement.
{"step": "Me-amd* → CH3CNCH3* + CH3N*", "abbreviations": {"Me-amd": "N,N'-dimethylacetamidinate, C4H9N2"}, "face": "θ-CuAl₂(001)", "about": "Part of a network of reactions for the thermal atomic layer deposition of CuAl2 on itself. The slab was cut from the crystal at rev-vdW-DF2's lattice (a = 6.044, c = 4.870 Å), and is 7.1 Å thick, with its lowest 55% of atoms held and Al outermost. In rev-vdW-DF2 it had the lowest surface energy of 29 endings of 9 low-index faces that aren't polar, each in its smallest cell, at chemical potentials midway between those of the film's equilibria with its two neighbouring solids. In rev-vdW-DF2's tests of this slab with Cl, CO and an adatom, a finer k-mesh than the energies' moved an energy of adsorption by up to 0.07 eV (5.8%), a wider cell (where the site was the same) by 0.02 eV (1.8%), and more held layers by 0.10 eV (8.0%), where the percentages are of those energies' mean size. The film is taken to be this form of the crystal, though it may grow in another, or be amorphous.", "method": "Plane-wave PAW DFT in our DFT code. rev-vdW-DF2 made the structures and vibrations, from starts that learned potentials proposed, and r²SCAN+rVV10, optB88-vdW and RPBE are single points on those structures. optB88-vdW is close kin to rev-vdW-DF2, so their agreement shows little, and RPBE has no dispersion, so it binds large fragments too weakly. A star marks what is adsorbed. Each fragment is alone in its cell on a clean face, where a film that grows is crowded and rough. Energies are electronic, with no zero-point energy unless they say so. The slab is Al64Cu24, with its lowest 48 atoms held, in a cell of 1.46 nm² by 25 Å, with a dipole correction. Its k-mesh is 3×3 for structures and 3×3 for energies, which are extrapolated from a Gaussian smearing of 0.2 eV. Each energy had a search for lower electronic states. rev-vdW-DF2's also tested for a magnet, and the other methods have spin only where it found one. Wavenumbers are with the slab held still, so by the reduced mass the stretch of a bond to one of its atoms is too low, by up to about half where that atom is much the lighter. Reactants and products are each at their lowest found, and apart, from runs that aren't among those timed here. Atoms count as bonded within 1.22 times the sum of their covalent radii plus 0.1 Å, and hollows of different stacking aren't told apart.", "search": "The learned potential PET-MAD began 18 scans and 40 guesses with the bonds half made, and refined the lowest, which it also tried at 24 other places. Another learned potential climbed from 32 copies of the lowest tops. DFT tried 1 of the lowest paths, and a lower one may exist. Moves between sites and conformers are taken to be faster than the step. One calculator jumped between all these structures, which is the likely cause of any warning on its trajectory's energy.", "known_errors": ["Against 15 barriers of small molecules on Ru, Rh, Ir and NiAl, derived from measurements (three are those of functionals that match molecular beams, one of them RPBE), the mean absolute error was 0.41 eV (46% of the mean size) in rev-vdW-DF2, 0.50 (55%) in r²SCAN+rVV10, 0.35 (39%) in optB88-vdW and 0.16 (18%) in RPBE. On average rev-vdW-DF2 put the 7 from the gas 0.56 eV (77%) too low, the 5 splittings on the surface 0.29 eV (31%) too low and the 3 recombinations 0.28 eV (22%) too high. In rev-vdW-DF2, 29 differences between them of over 0.2 eV (0.87 on average) were 58% off, and 86% had the right sign. So rev-vdW-DF2 missed our pass mark (0.2 eV and 25%, with differences under 50% off and 85% right in sign). RPBE met it. Trends between faces are barely tested. No measured case had a halogen, a precursor or a large ligand, or was on Mo or a silicide.", "A random 162 steps were searched again on PET-MAD alone, about three times as hard and from another seed. In rev-vdW-DF2 its top was over 0.1 eV lower (about 14% of a typical barrier) in 24, and that much higher in 11. Only 10 of the lower ones were converged saddles that lead to the products, and those were at most 0.5 eV lower.", "As a test of the program alone, VASP made r²SCAN+rVV10 single points on the same structures for 1099 steps of smaller fragments without spin. Its barriers differed from our DFT code's by a mean 0.004 eV (0.6% of their mean size), and by at most 0.03."], "outcome": "The top is a saddle that was converged on DFT's forces, with a negative curvature along its mode. DFT relaxations from its two sides gave the structures before and after it. Those could stop at 0.05 eV/Å, so either may be a shelf and no true minimum.", "top_above_the_reactants_eV": {"rev-vdW-DF2": 0.47, "r²SCAN+rVV10": 0.5, "optB88-vdW": 0.36, "RPBE": 0.72, "range": "0.36 eV, 70% of their mean size (0.14 eV without RPBE)"}, "reaction_energy_eV": {"rev-vdW-DF2": -0.58, "r²SCAN+rVV10": -0.67, "optB88-vdW": -0.68, "RPBE": -0.42, "range": "0.26 eV, 44% of their mean size (0.10 eV without RPBE)", "signs": "agree"}, "rates": {"about": "By transition-state theory, at kT/h over the highest in free energy of the top and the two sides, with no tunnelling, diffusion or count of equivalent paths. Where two fragments meet, a constant is per site, and is to be multiplied by both coverages. The adsorbate's atoms vibrate harmonically on a rigid slab, with imaginary modes and those under 50 cm⁻¹ raised to that, which understates the entropy of what is loosely bound.", "°C": [200, 300, 400], "forward": {"rev-vdW-DF2_zero_point_change_to_the_top_eV": -0.11, "rev-vdW-DF2_prefactor_over_the_top_at_300_°C_per_s": "2.0e+12", "log10_rate_constant_per_s": {"rev-vdW-DF2": [8.4, 9.1, 9.7], "r²SCAN+rVV10": [8.1, 8.9, 9.4], "optB88-vdW": [9.5, 10.1, 10.4], "RPBE": [5.7, 6.9, 7.8], "range": [3.8, 3.2, 2.6], "range_without_RPBE": [1.4, 1.2, 1.0]}}, "backward": {"rev-vdW-DF2_zero_point_change_to_the_top_eV": 0.02, "rev-vdW-DF2_prefactor_over_the_top_at_300_°C_per_s": "2.7e+12", "log10_rate_constant_per_s": {"rev-vdW-DF2": [1.0, 3.0, 4.4], "r²SCAN+rVV10": [-0.2, 2.0, 3.5], "optB88-vdW": [1.1, 3.1, 4.5], "RPBE": [0.1, 2.3, 3.8], "range": [1.3, 1.1, 1.0], "range_without_RPBE": [1.3, 1.1, 1.0]}}}, "in_rev-vdW-DF2": {"apart": {"Me-amd*": "N to 1 Al (×2)", "CH3CNCH3*": "C to 2 Al; N to 1 Al", "CH3N*": "N to 3 Al"}, "along_the_path": {"before": {"eV_against_the_top_on_the_structures_mesh": -0.45, "parting_C6–N11_Å": 1.51, "bonded": "N to 2 Al (×2); C to 2 Al"}, "top": {"eV_against_the_top_on_the_structures_mesh": 0.0, "parting_C6–N11_Å": 2.03, "bonded": "N to 1 Al; C to 1 Al; N to 2 Al"}, "after": {"eV_against_the_top_on_the_structures_mesh": -0.56, "parting_C6–N11_Å": 2.88, "bonded": "N to 1 Al; C to 1 Al; N to 3 Al"}}, "at_the_top": {"bonds_to_the_slab_Å": {"N5–Al(s)": [1.91], "C6–Al(s)": [2.02], "N11–Al(s)": [1.91, 1.96]}, "own_bonds_Å": {"C1–N5": 1.47, "N5–C6": 1.37, "C6–C7": 1.51, "N11–C12": 1.48}, "bader_charge_e": -2.37, "bader_charges_e": {"C1": 0.32, "N5": -1.39, "C6": -0.03, "C7": 0.02, "N11": -1.58, "C12": 0.3}, "work_function_eV": {"clean": 4.06, "with_it": 3.66}, "largest_move_of_a_slab_atom_Å": 0.59, "wavenumbers_cm-1": "254i 80 107 131 151 172 215 226 243 265 270 314 321 360 490 515 672 884 972 982 1016 1070 1072 1093 1101 1166 1270 1342 1383 1401 1418 1423 1431 1441 1446 1452 2857 2912 2919 2932 2962 2972 2976 2991 3001", "structure_Å": "C1 0.00 0.00 3.20; H2 0.12 1.01 3.62; H3 -0.47 -0.64 3.96; H4 1.01 -0.40 3.00; N5 -0.76 0.00 1.94; C6 -2.04 0.47 1.90; C7 -2.85 0.49 3.18; H8 -2.33 0.98 4.02; H9 -3.82 0.98 3.03; H10 -3.04 -0.55 3.48; N11 -2.01 2.45 1.46; C12 -1.76 3.26 2.67; H13 -0.84 2.94 3.19; H14 -2.60 3.19 3.38; H15 -1.64 4.33 2.41; Al(s) 0.06 -0.62 0.34; Al(s) -3.03 0.01 0.19; Al(s) -3.47 3.12 0.32; Al(s) -0.68 2.52 0.09"}}, "run_times": ["a search for a fragment's poses with the learned potential PET-MAD (103 atoms): 965 s on 16 vCPUs (AMD EPYC).", "a search for a step's saddles with the learned potential PET-MAD (103 atoms): 1,009 s on 16 vCPUs (AMD EPYC).", "rev-vdW-DF2 search for a saddle and its ends in our DFT code, with the learned potential PET-MAD choosing the steps (103 atoms): 1,186 s on 16 vCPUs (AMD EPYC).", "rev-vdW-DF2 relaxation of a slab in our DFT code (88 atoms): 45 s on 16 vCPUs (AMD EPYC).", "rev-vdW-DF2 single point on a slab in our DFT code, with a search for lower electronic states, 3 runs (88 to 103 atoms): 29 to 381 s each on 16 vCPUs (AMD EPYC).", "r²SCAN+rVV10 single point on a slab in our DFT code, with a search for lower electronic states, 2 runs (88 to 103 atoms): 112 to 258 s each on 16 vCPUs (AMD EPYC).", "optB88-vdW single point on a slab in our DFT code, with a search for lower electronic states, 2 runs (88 to 103 atoms): 32 to 50 s each on 16 vCPUs (AMD EPYC).", "RPBE single point on a slab in our DFT code, with a search for lower electronic states, 2 runs (88 to 103 atoms): 34 to 65 s each on 16 vCPUs (AMD EPYC).", "searches for saddles and their ends with a learned potential, and not DFT (103 atoms): 38 s on one shared H100.", "rev-vdW-DF2 force constants of an adsorbate by finite differences in our DFT code, 3 runs (103 atoms): 1,020 to 1,111 s each on 16 vCPUs (AMD EPYC)."]}